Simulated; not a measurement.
{"formula": "Ni3Al", "space_group": "Pm-3m", "property": "shifts of the vibrations at Γ with pressure", "method": {"name": "harmonic modes at Γ, from force constants by displacements in r²SCAN, in cells with 2% less and more volume, with the shape and atoms relaxed, in the same magnetic order", "program": "The DFT code, with our own scripts for the modes and their slopes", "known_error": "In our only test on a metal, Sb, the slope was nearly twice the measured one, while in 14 insulators without moments, half of 62 measured slopes, all under 10 cm⁻¹ per GPa, were met within 0.4."}, "notes": ["A Grüneisen parameter is −d ln ν/d ln V, and a slope is that times the frequency over the bulk modulus, both at zero pressure and 0 K.", "In our tests, two codes' Grüneisen parameters differed by up to 0.15 for lines above 170 cm⁻¹, and mostly by up to 0.4 for those from 90 to 150, and none under 90 was compared.", "The k-points can move a metal's low modes far: in our tests a denser mesh raised one by half in one metal, and made a large imaginary one real in another.", "The remaining notes are on the crystal's structure and ground state.", "r²SCAN can give a metal moments that are too large, or that the real one lacks, and can choose the wrong order."], "caution": "Some of these results are doubtful; see the notes after them.", "structure": {"cell": {"a": 3.526}, "sites": [["Ni", "3c", 0, 0.5, 0.5], ["Al", "1a", 0, 0, 0]], "relaxed_in": "r²SCAN", "starting_structure": "a calculated one from the Materials Project"}, "values": {"highest_mode_slope_cm-1_per_GPa": 3.4, "highest_mode_gruneisen_parameter": 1.99, "least_gruneisen_parameter_of_modes_from_50_cm-1": 1.81, "modes": [{"frequency_cm-1": 218, "symmetry": "T2u", "allowed_in": "neither Raman nor infrared", "gruneisen_parameter": 1.81, "slope_cm-1_per_GPa": 1.9, "kinetic_energy_and_motion": "Ni 100%"}, {"frequency_cm-1": 239, "symmetry": "T1u", "allowed_in": "infrared", "gruneisen_parameter": 1.86, "slope_cm-1_per_GPa": 2.2, "kinetic_energy_and_motion": "Ni 73%, Al 27%"}, {"frequency_cm-1": 345, "symmetry": "T1u", "allowed_in": "infrared", "gruneisen_parameter": 1.99, "slope_cm-1_per_GPa": 3.4, "kinetic_energy_and_motion": "Al 59%, Ni 41%"}], "bulk_modulus_GPa": 202}, "measured": ["Measured: bulk modulus 174 GPa.", "Measured: bulk modulus 179 GPa (from single-crystal elastic moduli).", "Measured: bulk modulus 170 GPa."], "ground_state": {"method": "r²SCAN", "program": "dft", "energy_above_hull_meV_per_atom": 0, "magnetic_order": "ferromagnetic"}, "notes_on_the_results": {"notes": ["If it's really a metal, free electrons largely hide the infrared lines.", "A separate calculation of its harmonic spectrum, by frozen waves, found no imaginary mode at its own wavevectors."]}, "run_times": {"this_property": ["r²SCAN relaxation in a fixed cell, 3 runs (4 atoms, 4,394 k-points, spin-polarised, 1 step): 10 to 34 s each on 16 vCPUs (Intel Xeon), summing to 56 s.", "r²SCAN finite-difference Γ-point phonons with their ground state, 3 runs (4 atoms, 4,394 k-points, spin-polarised): 57 to 88 s each on 16 vCPUs (AMD EPYC), summing to 3.7 min.", "Together these used 74 vCPU-minutes."]}}